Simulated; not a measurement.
{"formula": "Nb2CrPd9", "space_group": "P4/mmm", "property": "magnetic ground state among collinear orders", "method": {"name": "r²SCAN", "program": "dft", "known_error": "On metals of V to Ni other than oxides and halides in our tests, it told rightly whether a magnet has a net moment or is an antiferromagnet in 82 of 96, made strong magnets' net moments 14% too large on average, and gave moments to 13 of 22 that have no magnetic order. Its competing phases and elements may have used any of our builds. Put on one zero, their energies agreed within 0.13 meV per atom in nine of ten, but about one magnetic run in fifty ended in another state."}, "notes": ["The moments are spins alone, and a site's is that within a sphere whose radius is about 0.4 of its atom's shortest bond.", "The polarisation is averaged over about 0.1 eV.", "Moments that are too large can reverse the polarisation's sign, as they do in iron.", "r²SCAN puts the magnetic metals Cr, Fe and Co too low in energy beside many of their compounds, so one that has been made can seem unstable, most of all where that element is among its competing phases.", "In our tests r²SCAN made most magnetic metals' net moments too large, a few by over half. A weak moment can be several times too large, and even a large one may not be real."], "caution": "Some of these results are doubtful; see the notes after them.", "values": {"magnetic_order": "ferromagnetic", "kind_of_order_is_decided_in_this_method": false, "net_moment_μB_per_formula_unit": 4.32, "magnetisation_T": 0.28, "site_moments_μB": {"Nb": 0.11, "Cr": 3.68}, "spin_polarisation_at_fermi_level_percent": 50, "list_of_orders": [{"order": "spins opposed in all of the Cr–Cr pairs at 3.93 Å and none at 11.81 Å", "energy_meV_per_magnetic_atom": -1.6}, {"order": "spins opposed in all of the Cr–Cr pairs at 3.93 Å and all at 11.81 Å", "energy_meV_per_magnetic_atom": -0.7}, {"order": "parallel spins", "energy_meV_per_magnetic_atom": 0}, {"order": "spins opposed in none of the Cr–Cr pairs at 3.93 Å and all at 11.81 Å", "energy_meV_per_magnetic_atom": 0.6}]}, "structure": {"cell": {"a": 3.929, "c": 11.807}, "sites": [["Nb", "2g", 0, 0, 0.3256], ["Cr", "1a", 0, 0, 0], ["Pd", "1c", 0.5, 0.5, 0], ["Pd", "2e", 0, 0.5, 0.5], ["Pd", "2h", 0.5, 0.5, 0.3369], ["Pd", "4i", 0, 0.5, 0.1711]], "relaxed_in": "r²SCAN", "starting_structure": "a calculated one from the Alexandria database"}, "ground_state": {"method": "r²SCAN", "program": "dft", "energy_above_hull_meV_per_atom": 18}, "notes_on_the_results": {"notes": ["By their coarse meshes of k-points, the list's energies can be several meV off.", "The magnetic order is undecided, since the lowest states are too close to rank with confidence. One of them has opposed spins and no net moment, and the values are for another.", "This is the lowest state found from seven collinear starts. The list's distances and energies, per Cr, are from rougher runs with fewer k-points, on the structure relaxed from parallel spins. With the full k-points, and relaxed only where that promised a gain, the best other state lies 1.7 meV per Cr higher. The list leaves out further states, from +41 up."]}}